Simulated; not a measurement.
{"film": "amorphous In–Ga oxide (In:Ga = 1:1)", "defect": "one H in an oxygen vacancy", "method": "Plane-wave PAW DFT in VASP 6.6.1, with the potentials In_d, Ga_d_GW, Zn, O and H, at 450 eV, in a periodic amorphous cell of about 72 metal atoms, made self-consistent at the one k-point (¼, ¼, ¼). Each run begins with a rough one in PBEsol, which in a charged cell gives a BRMIX warning, as it starts from neutral atoms. Every run is a single point at a structure that r²SCAN relaxed in our DFT code, in a cell that a learned potential had quenched. A defect's structure is a minimum from a search about one site. It needn't be the lowest there, nor its charge the stable one. The cell has one defect for about 100 O, and a uniform background cancels any charge. Its O are matched to the perfect film's by the least movement, which also names any vacant site, and a distance from the defect is from the nearest of that site and its H. r²SCAN and LAK are meta-GGAs, and HSE06 is a screened hybrid. A shift is a core electron's binding energy, as XPS sees it, less its element's mean in the perfect cell. An initial-state shift has no hole, and is that of the depth of r²SCAN's 1s level, for the metals too. A shift with the hole comes from the cost in total energy of taking an electron from one atom's O 1s, In 3d, Ga 2p or Zn 2p shell and out of the cell, while the valence electrons relax, without spin, and the atoms and the other core electrons are held. That cost less the 1s level's depth is set against its mean over eight O, or two atoms of that metal, drawn at random from the perfect cell, and the difference is added to the initial-state shift. A defect's cell is aligned with the perfect one on the levels of the half of the atoms that lie furthest from the defect. The atoms described are any hydroxyl's O, the nearest metal to any H on metal and, where electrons are trapped, the nearby metal or pair of metals whose spheres gain most s electrons in r²SCAN. Beside an H, those must also match the metals that hold the electrons in our DFT code. If that leaves no O or no metal, the most changed one is added, which is that within 4 Å whose 1s level the defect moves most, up or down. In, Ga and Zn count as bonded to O within 2.65, 2.35 and 2.5 Å, and to H within 2.45, 2.2 and 2.25, and H to O within 1.3.", "film's_making": "The film is modelled by 8 cubic, periodic and stoichiometric cells of 180 atoms, with no surface and no hydrogen of their own. A learned potential cooled each from a melt, at 10 K/ps from 1,900 to 700 K, at no pressure. r²SCAN relaxed the cells to zero pressure, though a cube keeps a shear stress of about 1 GPa, and aged them: it put a vacancy (neutral, and +2) or a proton at each O, or a hydride beside each metal atom, relaxed, undid that and relaxed again, and kept any form that was over 0.04 eV lower with no O–O or metal–metal bond. A wider search can still find lower ones. A sputtered or ALD film isn't made so, and its structure may differ.", "known_errors": "An initial-state shift can have the wrong sign beside a defect: in our first 450 or so defects, r²SCAN's hole added 0.4 to 1.0 eV at a hydroxyl, and took 0.3 to 1.0 eV from a metal with trapped electrons, 0.2 ± 0.1 from a hydride's metal and 0.1 ± 0.2 from an O beside a vacancy. Beside a charged defect that was alone, with no free carriers, the shifts would be roughly 0.2 eV higher for each positive charge and lower for each negative one, which can be 100% of them, and that isn't added. The few drawn atoms leave the zero of the shifts with a hole unsure by about 0.04 eV, or 8% of a shift of 0.5 eV. In five defects' cells, a cutoff of 600 eV or four k-points moved r²SCAN's shifts by at most 0.01 eV, or 2% of their mean size. Between gases, such shifts were within about 5% of those of PySCF with all electrons, though each metal had only two or three gases. No larger cell was tried, and no second code has repeated a film.", "lab_check": "Against hydroxyls' measured O 1s shifts in eight crystalline hydroxides and oxyhydroxides, r²SCAN's were 14% (0.16 eV) off on average, mostly too small, which passes our bar of 25%. LAK's and HSE06's were 12% off. In amorphous InGaZnO₄, ZnGa₂O₄ and ZnAl₂O₄, seven separations of O 1s from a metal's line, less the same in that metal's own oxide, were 92% (0.23 eV) off in r²SCAN, which misses that bar, though the sources themselves scatter by 0.1 to 0.3 eV. The shifts of metal–metal bonds in GaSe and InSe had the right sign and were 33% too small, but are too few for a test. No shift at a vacancy or a hydride was checked.", "series": "XPS shifts: single H atoms in oxygen vacancies in amorphous In–Ga oxide (In:Ga = 1:1)", "cell": {"name": "cell 6, site 79", "atoms_with_no_defect": "In36 Ga36 O108", "side_Å": 13.23, "film's_density_g/cm³": 6.02}, "charge": "−1", "hydrogen_is": "H on metal", "metals_about_the_vacant_site_in_the_perfect_film": "In3Ga", "atoms_within_4_Å_of_the_defect_or_described_below,_by_their_numbers_in_this_cell,_xyz_in_Å": "the vacant site: 1.50 -0.64 3.03; H 179: 0.00 0.00 0.00; In 8: 1.75 0.69 2.41; In 29: -1.29 1.18 -0.08; In 15: 1.19 -1.22 -0.91; O 117: 1.81 -0.97 1.11; In 34: 0.57 -0.20 4.73; Ga 62: 0.74 -2.32 1.78; O 150: -0.67 -1.99 2.87; O 173: 3.64 -1.20 4.36; O 119: 0.01 2.31 -1.41; O 168: -2.25 -0.02 1.54; O 158: -0.19 -1.20 -2.46; O 116: -0.26 -2.82 0.24; O 74: 3.80 1.08 2.67; O 163: 1.97 -3.56 2.29; O 118: 0.09 -2.18 5.39; O 153: -2.88 0.75 -1.35; O 170: 1.95 0.68 6.03; In 4: 3.79 -3.00 3.43; O 129: 1.45 2.60 1.51; O 137: 3.00 1.26 -0.74; In 35: -2.26 -2.17 1.42; O 122: -1.63 3.03 0.74; O 132: -1.24 0.89 4.75; Ga 63: 4.91 0.15 3.86; In 28: 1.85 3.08 -0.61; O 111: -3.12 -1.95 -0.50; In 33: -1.90 -2.33 -2.23; O 165: 2.54 -0.86 -2.62; Ga 45: -0.10 2.23 -3.23; O 95: 2.47 -2.95 -0.93", "about_this_form": ["Its H is bonded as at charge +1, and metals nearby trap the two further electrons. Except in Ga-rich films with no In, such forms nearly always lie over their site's form at +1 in HSE06, even with the Fermi level at the conduction edge."], "atoms": [{"line": "O 1s of atom 117", "is": "the most changed O within 4 Å", "neighbours_(and_how_many_O_each_metal_has)": "Ga at 1.84 Å (4 O), In at 2.11 Å (3 O), In at 2.13 Å (5 O)", "from_the_defect_Å": 1.97, "in_the_perfect_film": "Ga at 2.02 Å (5 O), In at 2.09 Å (5 O), In at 2.17 Å (5 O), In at 2.33 Å (5 O)", "moved_from_there_Å": 1.47, "initial-state_shift_in_r²SCAN_eV": -0.03, "of_which_the_change_from_the_perfect_film_eV": -0.78, "shift_with_the_hole_eV": {"r²SCAN": -0.28, "LAK": -0.33, "HSE06": -0.28}}, {"line": "In 3d of atom 29", "is": "the nearest metal to an H on metal", "neighbours": "O at 2.05, 2.08, 2.17 and 2.24 Å; H at 1.75 Å; nearest metal Ga at 3.14 Å", "from_the_defect_Å": 1.75, "in_the_perfect_film": "O at 2.08, 2.10, 2.11, 2.14 and 2.33 Å; nearest metal Ga at 3.16 Å", "moved_from_there_Å": 0.18, "initial-state_shift_in_r²SCAN_eV": -0.04, "of_which_the_change_from_the_perfect_film_eV": -0.22, "shift_with_the_hole_eV": {"r²SCAN": -0.24, "LAK": -0.27, "HSE06": -0.25}}, {"line": "In 3d of atom 8", "is": "a metal with a share of the trapped electrons", "neighbours": "O at 2.10, 2.11 and 2.13 Å; nearest metal In at 2.76 Å", "from_the_defect_Å": 1.49, "in_the_perfect_film": "O at 2.07, 2.08, 2.08, 2.17 and 2.17 Å; nearest metal Ga at 3.08 Å", "moved_from_there_Å": 0.84, "s_electrons_gained_in_r²SCAN": 0.15, "initial-state_shift_in_r²SCAN_eV": 0.26, "of_which_the_change_from_the_perfect_film_eV": 0.17, "shift_with_the_hole_eV": {"r²SCAN": -0.25, "LAK": -0.28, "HSE06": -0.26}}, {"line": "In 3d of atom 34", "is": "a metal with a share of the trapped electrons", "neighbours": "O at 2.09, 2.11 and 2.14 Å; nearest metal In at 2.76 Å", "from_the_defect_Å": 1.99, "in_the_perfect_film": "O at 2.05, 2.06, 2.11, 2.14 and 2.38 Å; nearest metal Ga at 3.15 Å", "moved_from_there_Å": 0.23, "s_electrons_gained_in_r²SCAN": 0.11, "initial-state_shift_in_r²SCAN_eV": 0.22, "of_which_the_change_from_the_perfect_film_eV": 0.24, "shift_with_the_hole_eV": {"r²SCAN": -0.27, "LAK": -0.29, "HSE06": -0.3}}], "other_atoms_within_4_Å": {"columns": "the atom (and its neighbours), its distance from the defect in Å, its initial-state shift in r²SCAN, and the change in that from the perfect film, in eV", "rows": ["In 15 (5 O and 1 H, was 5 O) 1.94 0.30 0.06", "Ga 62 (4 O, was 5 O) 2.22 0.07 0.02", "O 150 (In2Ga) 2.56 -0.06 0.11", "O 173 (In2Ga) 2.58 -0.04 0.23", "O 119 (In2Ga) 2.71 -0.15 -0.29", "O 168 (In2Ga, was In2Ga2) 2.73 0.09 -0.05", "O 158 (In3) 2.74 -0.16 -0.34", "O 116 (In2Ga2) 2.84 0.51 0.20", "O 74 (InGa2) 2.90 0.29 0.00", "O 163 (In3Ga, was In2Ga) 3.05 0.35 0.38", "O 118 (In3Ga) 3.15 0.29 -0.13", "O 153 (InGa3) 3.27 -0.20 0.04", "O 170 (In2Ga) 3.31 -0.44 -0.24", "In 4 (4 O) 3.31 0.53 0.46", "O 129 (In2Ga) 3.34 0.15 0.10", "O 137 (In2Ga) 3.34 -0.15 -0.34", "In 35 (5 O, was 6 O) 3.44 0.35 0.14", "O 122 (InGa2) 3.52 -0.12 0.14", "O 132 (In3Ga, was In2Ga) 3.58 0.24 0.03", "Ga 63 (4 O) 3.61 0.10 0.09", "In 28 (6 O) 3.64 -0.08 -0.06", "O 111 (In2Ga2) 3.72 0.63 0.04", "In 33 (5 O) 3.74 0.14 0.06", "O 165 (In3Ga) 3.75 0.20 -0.15", "Ga 45 (4 O) 3.93 -0.17 -0.17", "O 95 (In2Ga) 3.96 -0.15 -0.25"]}, "initial-state_shifts_in_r²SCAN_of_the_cell's_107_O": {"mean_change_from_the_perfect_film_of_the_19_within_4_Å_eV": -0.07, "greatest_eV": {"here": 0.79, "at_the_same_sites_in_the_perfect_film": 1.15}, "number_over_+0.8_eV": {"here": 0, "at_the_same_sites_in_the_perfect_film": 1}}, "rough_addition_to_the_shifts_beside_the_defect_if_it_were_alone,_with_no_background_or_free_carriers,_as_a_point_charge_in_the_film's_calculated_static_permittivity_eV": -0.2, "mean_seconds_for_one_hole_on_16_vCPUs,_with_the_last_two_starting_from_r²SCAN's_orbitals": {"the start in PBEsol": 322, "r²SCAN": 612, "LAK": 660, "HSE06": 3569}, "run_times": ["r²SCAN ground state, with core levels and field gradients, in VASP, 2 runs (180 atoms): 454 to 664 s each on 16 vCPUs (AMD EPYC).", "single points with a core hole in r²SCAN, then LAK, then HSE06, in VASP, 4 runs (180 atoms): 3,428 to 7,255 s each on 16 vCPUs (AMD EPYC, Intel Xeon).", "LAK ground state, with core levels and field gradients, in VASP (180 atoms): 902 s on 16 vCPUs (AMD EPYC).", "HSE06 ground state, with core levels and field gradients, in VASP (180 atoms): 2,999 s on 16 vCPUs (AMD EPYC)."]}